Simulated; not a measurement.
{"formula": "YNiCuIn", "space_group": "F-43m", "property": "optical response and colour of a metal", "method": {"name": "r²SCAN", "program": "dft", "known_error": "In our tests on 21 metals, its reflectance near 633 nm missed the measured one by 4 percentage points in the median, but by 19 to 28 in copper, TiN and AuAl₂, and in an earlier test by 38 in VN."}, "notes": ["The spectrum is that of independent particles, without local fields or spin–orbit coupling. The free electrons' damping isn't calculated, but taken as 0.1 eV. The transitions between bands are smeared by 0.1 eV, and their lifetimes, which would smooth peaks and dips, are left out.", "A reflectance is a flat surface's at normal incidence, and the colour is that of its mirror reflection in daylight. They and ε are means over polarisations. The film is free-standing and has that mean ε, and the sunlight is AM1.5G. The sphere is far smaller than the wavelength, and a value for a range is a mean over photon energy. The dip is the lowest clear local minimum from 390 to 750 nm, and its place is only rough.", "r²SCAN puts the filled d bands of Cu too high, so any transitions from them begin too low, in a true metal by some tenths of an eV.", "The lowest plasmon is taken as the first energy at which ε₁ rises through zero with an ε₂ under 2, or under 5 if that zero is sharp. The strongest peak of energy loss can lie far higher. Over 8 eV ε₁ often grazes zero, so the plasmon can be many eV wide, and another zero could have counted. Its energy hasn't been tested against measurement."], "values": {"unscreened_plasma_energy_of_free_electrons_eV": 4.79, "lowest_plasmon_eV": 13.14, "interband_onset_eV": null, "reflectance_percent": {"450 nm": 34, "550 nm": 57, "633 nm": 63, "650 nm": 64}, "permittivity_at_633_nm": {"ε1": -8.4, "ε2": 12}, "dip_in_reflectance": {"wavelength_nm": 410, "reflectance_percent": 30}, "interband_ε2": {"0.5 eV": 83, "0.75 eV": 47, "1 eV": 30, "1.25 eV": 20, "1.5 eV": 20, "2 eV": 12, "3 eV": 6.7, "5 eV": 11}, "plasmonic_quality_−ε1/ε2_at_633_nm": 0.68, "colour_CIELAB": {"L*": 79, "a*": 0, "b*": 23, "C*": 23}, "sunlight_absorbed_by_an_opaque_piece_percent": 38, "daylight_through_a_10_nm_film_percent": 42, "absorption_of_a_small_sphere_in_water_um2_per_um3": {"400 to 700 nm": 27, "700 to 1350 nm": 5.6}, "mean_interband_ε2_from_800_to_2500_nm": 35}, "structure": {"cell": {"a": 6.533}, "sites": [["Y", "4a", 0, 0, 0], ["Ni", "4c", 0.25, 0.25, 0.25], ["Cu", "4d", 0.75, 0.75, 0.75], ["In", "4b", 0.5, 0.5, 0.5]], "relaxed_in": "r²SCAN", "starting_structure": "a calculated one from the Open Quantum Materials Database"}, "ground_state": {"method": "r²SCAN", "program": "dft", "energy_above_hull_meV_per_atom": 100, "magnetic_order": "none"}, "notes_on_the_results": {"notes": ["The mean ε₁ first rises through zero at 2.69 eV, but with an ε₂ of 6.6 that is too damped to count as a plasmon. The lowest zero that is sharp, or has little loss, is the plasmon at 13.14 eV.", "Up to 8 eV, the mean ε₂ of the transitions between bands has a local peak of 13 at 4.3 eV. It is already over 1 at 0.3 eV, the lowest energy that is looked at, so no onset is given. A clear window, in which it stays under 1 just above the plasmon, is looked for only where the plasmon lies under 5 eV.", "Between 0.5 and 5 eV, a small sphere of it in water absorbs with its most prominent peak at 2.48 eV, where its cross-section for each volume is 38 μm² per μm³ and ε is −2.2 + 6.7i. By 5 eV that cross-section has risen further, to 46. The sphere's plasmon needs ε₁ near −3.5 and a small ε₂."]}, "run_times": {"this_property": ["r²SCAN single point with independent-particle optics (4 atoms, 1,024 k-points, 64 bands, k·p interpolation between the k-points): 29 s on 4 vCPUs (AMD EPYC)."]}}